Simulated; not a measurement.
{"formula": "AgAlGeTe4", "space_group": "I-4", "property": "Pockels effect", "method": {"name": "r²SCAN perturbation theory for χ⁽²⁾, the Raman tensors and the Born charges, and r²SCAN+rVV10 finite displacements for the vibrations at Γ, in a clamped cell at 0 K and at low optical frequency", "program": "The DFT code, with our own scripts for combining those by Veithen, Gonze and Ghosez's formula", "known_error": "In our tests on three crystals whose gaps in r²SCAN are under 1.5 eV, CdSe's r was 0.9 times the measured one, GaAs's 1.4 times, and CuCl's had the wrong sign."}, "notes": ["r is in Voigt's notation, with x, y and z along a, b and c. Symmetry gives the entries that aren't listed, and all change sign in the inverted crystal.", "Each largest value is over all polarisations of the light and directions of the field. The field's sense, which isn't given, is the one that makes r positive, and its parts' signs follow that.", "A field E changes the refractive index n by −n³rE/2.", "The values leave out spin–orbit coupling.", "The remaining notes are on the crystal's structure and ground state.", "r²SCAN+rVV10 puts Cu's and Ag's filled d levels too high, so such a compound's gap is typically 0.6 to 1.1 eV too narrow, and can close.", "With spin–orbit coupling a gap in r²SCAN+rVV10 is usually too narrow, so it needn't be nearer the real one than the gap without."], "structure": {"cell": {"a": 6.124, "c": 11.541}, "sites": [["Ag", "2a", 0, 0, 0], ["Al", "2c", 0, 0.5, 0.25], ["Ge", "2b", 0, 0, 0.5], ["Te", "8g", 0.2221, 0.2534, 0.6381]], "relaxed_in": "r²SCAN+rVV10", "starting_structure": "a calculated one, made by putting other elements into a structure from the Materials Project or the Crystallography Open Database and relaxing it with the learned potential PET-OMat"}, "values": {"largest_r_pm_per_V": 10.7, "largest_n3r_pm_per_V": 348, "largest_n3r_over_the_permittivity_along_the_field_pm_per_V": 28.8, "of_the_largest_r": {"light_polarised": "at θ = 52° from z and φ = −34° from x", "field": "at θ = 62° from z and φ = −30° from x", "electrons_part_pm_per_V": 8.61, "ions_part_pm_per_V": 2.06, "clamped_permittivity_along_the_field": 12.1, "vibrations_that_give_most": [{"frequency_cm-1": 45, "part_pm_per_V": 0.92, "kinetic_energy": "62% on Te and 34% on Ag"}, {"frequency_cm-1": 79, "part_pm_per_V": 0.76, "kinetic_energy": "73% on Te and 18% on Ge"}, {"frequency_cm-1": 134, "part_pm_per_V": 0.34, "kinetic_energy": "62% on Te and 34% on Ag"}]}, "r_pm_per_V": {"r41": -8.61, "r63": -7.62, "r51": 4.32, "r13": 3.19}, "electrons_parts_pm_per_V": {"r41": -6.94, "r63": -7.13, "r51": 2.75, "r13": 2.82}, "ions_parts_pm_per_V": {"r41": -1.67, "r63": -0.49, "r51": 1.58, "r13": 0.37}, "refractive_indices_for_light_polarised": {"across c": 3.177, "along c": 3.22}}, "ground_state": {"method": "r²SCAN+rVV10", "program": "dft", "energy_above_hull_meV_per_atom": 0, "magnetic_order": "none"}, "notes_on_the_results": {"notes": ["The electrons' response keeps r²SCAN's own gap, which is about 0.7 eV on its k-mesh, though a mesh can miss the band edges. The cell is clamped, as above its acoustic resonances, so the part that a piezoelectric strain adds is left out.", "The product n³r is largest for about the same light and field as r.", "The ratio of n³r to the clamped permittivity along the field is largest for about the same light and field as r."]}, "run_times": {"this_property": ["r²SCAN DFPT Raman tensors and χ⁽²⁾ with their ground state (7 atoms, 4×4×4 k-mesh, 9×9×9 k-mesh for the density and further k-points of its own for the field's response): 11 min on 16 vCPUs (Intel Xeon).", "r²SCAN+rVV10 finite-difference Γ-point phonons with their ground state (7 atoms, 5×5×5 k-mesh): 43 s on 16 vCPUs (AMD EPYC).", "r²SCAN DFPT permittivity and Born charges with their ground state (7 atoms, 5×5×5 k-mesh, further k-points of its own for the field's response): 94 s on 4 vCPUs (AMD EPYC 9R45).", "Together these used 3.1 vCPU-hours."]}}